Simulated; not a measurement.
{"material": "amorphous Ga₀.₉Hf₀.₁O₁.₅₅ on Ge₇Sn", "family": "amorphous insulators on silicon, germanium and other cubic channels", "design": {"channel": "Ge7Sn", "host": "Ga", "guest": "Hf", "share": 0.1, "nitrogen": 0}, "what": "one periodic stack of amorphous Ga₀.₉Hf₀.₁O₁.₅₅ and Ge₇Sn(001), with two interfaces", "formula": "Ga54Hf6Sn12Ge76O109", "method": "A stack is periodic, with two abrupt interfaces on Ge₇Sn(001), and has no native oxide, interlayer, hydrogen or fixed charge. The insulator has just enough extra anions to take the electrons of the faces' cut bonds. The channel is an unstrained, ordered cell of eight atoms, and not a random alloy. The insulator was melted and quenched between the faces by the learned potential PET-MAD, with every mass set to 25 u, under restraints that keep the channel whole, its back bonds free of anions, the anions apart and the film unpolarised. Then r²SCAN relaxed it for up to about eight steps at one k-point, with the channel's inner planes held, and lined up the two sides by the potentials at their atoms. The insulator's edges are medians over 6 cells of the glass alone, which PET-MAD quenched and r²SCAN relaxed. They are from PBE0 with 1/ε∞ of exact exchange, in one snapshot of PET-MAD's zero-point and 300 K vibrations. The channel's edges are HSE06's at r²SCAN's lattice, with the valence edge raised as spin–orbit coupling raises r²SCAN's. The code is our DFT code, but for the channel's lattice and spin–orbit shift and the glass's ε∞, which are VASP's.", "check_against_measurements": {"summary": "This method failed its check, against internal photoemission from one group on 12 channels and photoemission from seven groups on silicon. Between channels, a change in the insulator's conduction edge over the channel's valence edge was 0.68 eV off (root mean square), where 0.5 was allowed and predicting no change gives 0.70. A change of insulator was 0.69 eV off for electrons, against 0.64, and 0.87 for holes, against 0.92. Without silica, both were about twice as far off as predicting no change. Against internal photoemission, the conduction edges of insulators other than silica lay 0.5 eV too low on silicon, on average, and 0.5 eV too high on germanium. Barriers for holes were 0.7 eV too high on average, and Al₂O₃'s and HfO₂'s on silicon 0.9 to 2.3 eV too high. Nine of the alloy channels weren't compared, SiGe among them. The channel's gap, which the barrier for electrons subtracts, is unchecked, as are the density, the permittivity and the bonds.", "properties": {}}, "caveats": ["The potential feels no long-range field, and it sets where the ions near the interface end up, and so the interface's dipole. Melting eight pairs again in r²SCAN moved their mean barriers by up to 0.7 eV, and the standard errors leave that out.", "A stack has a gap if r²SCAN gives it over 0.3 eV at its one k-point. The others are averaged in, and the mean is unsound if they are the majority.", "By our own rule, a cell is partly crystallised if its cations' strongest Bragg peak is over half a perfect crystal's. Glassy ones have 0.15 to 0.4 of it, and some lie between.", "The hybrid's gaps of these glasses can miss those of real films by about 2 eV either way. Silica's is 9.9 eV against a measured 8.9 (Afanas'ev and Stesmans, 2000)."], "caution": "Some of these results are doubtful; see the notes after them.", "this_stack": {"electron_barrier_ev": 0.543, "hole_barrier_ev": 4.309, "r2scan_gap_at_one_k_point_ev": 0.09}, "mean_of_all_stacks": {"electron_barrier_ev": 0.697, "hole_barrier_ev": 4.155, "percent_with_a_gap": 60.0}, "partly_crystallised": false, "strongest_bragg_peak_of_the_cations": 0.26, "mean_atom_of_the_channel_faces": {"bonds_to_insulator_anions": 2.062, "bonds_to_insulator_cations": 0.062, "bonds_along_the_face": 0.0, "share_with_under_four_bonds": 0.0}, "largest_force_left_ev_angstrom": 0.1, "quench_ps": 15.0, "structure_from_learned_potential": {"lattice_angstrom": [[11.592, 0.0, 0.0], [0.0, 11.592, 0.0], [0.0, 0.0, 33.513]], "sites_fractional": [["Ge", 0.0026, 0.9753, 0.4264], ["Ge", 0.2774, 0.2705, 0.4443], ["Ge", 0.0499, 0.5181, 0.4457], ["Ge", 0.2389, 0.74, 0.4346], ["Ge", 0.5391, 0.0131, 0.4381], ["Ge", 0.7206, 0.2387, 0.4366], ["Ge", 0.4893, 0.4727, 0.4428], ["Ge", 0.7946, 0.7872, 0.4347], ["Ge", 0.1411, 0.3789, 0.3959], ["Sn", 0.3736, 0.1152, 0.3962], ["Ge", 0.128, 0.8596, 0.3853], ["Sn", 0.3899, 0.6229, 0.3939], ["Ge", 0.6164, 0.372, 0.3918], ["Sn", 0.8782, 0.1343, 0.3926], ["Ge", 0.6441, 0.8826, 0.3908], ["Sn", 0.8847, 0.6099, 0.3972], ["Ge", 0.0118, 0.2619, 0.3491], ["Ge", 0.2465, 0.9946, 0.3469], ["Ge", 0.9976, 0.7418, 0.3457], ["Ge", 0.2537, 0.5001, 0.3478], ["Ge", 0.4968, 0.2483, 0.3478], ["Ge", 0.7539, 0.0051, 0.3453], ["Ge", 0.5125, 0.7589, 0.3486], ["Ge", 0.7447, 0.4944, 0.3493], ["Ge", 0.125, 0.125, 0.3041], ["Ge", 0.375, 0.375, 0.3041], ["Ge", 0.125, 0.625, 0.3041], ["Ge", 0.375, 0.875, 0.3041], ["Ge", 0.625, 0.125, 0.3041], ["Ge", 0.875, 0.375, 0.3041], ["Ge", 0.625, 0.625, 0.3041], ["Ge", 0.875, 0.875, 0.3041], ["Ge", 0.0041, 0.9959, 0.2623], ["Ge", 0.2459, 0.2541, 0.2623], ["Ge", 0.0041, 0.4959, 0.2623], ["Ge", 0.2459, 0.7541, 0.2623], ["Ge", 0.5041, 0.9959, 0.2623], ["Ge", 0.7459, 0.2541, 0.2623], ["Ge", 0.5041, 0.4959, 0.2623], ["Ge", 0.7459, 0.7541, 0.2623], ["Ge", 0.125, 0.375, 0.2176], ["Sn", 0.375, 0.125, 0.2176], ["Ge", 0.125, 0.875, 0.2176], ["Sn", 0.375, 0.625, 0.2176], ["Ge", 0.625, 0.375, 0.2176], ["Sn", 0.875, 0.125, 0.2176], ["Ge", 0.625, 0.875, 0.2176], ["Sn", 0.875, 0.625, 0.2176], ["Ge", 0.0041, 0.2541, 0.1729], ["Ge", 0.2459, 0.9959, 0.1729], ["Ge", 0.0041, 0.7541, 0.1729], ["Ge", 0.2459, 0.4959, 0.1729], ["Ge", 0.5041, 0.2541, 0.1729], ["Ge", 0.7459, 0.9959, 0.1729], ["Ge", 0.5041, 0.7541, 0.1729], ["Ge", 0.7459, 0.4959, 0.1729], ["Ge", 0.125, 0.125, 0.1311], ["Ge", 0.375, 0.375, 0.1311], ["Ge", 0.125, 0.625, 0.1311], ["Ge", 0.375, 0.875, 0.1311], ["Ge", 0.625, 0.125, 0.1311], ["Ge", 0.875, 0.375, 0.1311], ["Ge", 0.625, 0.625, 0.1311], ["Ge", 0.875, 0.875, 0.1311], ["Ge", 0.0079, 0.998, 0.0886], ["Ge", 0.2477, 0.2515, 0.0862], ["Ge", 0.0049, 0.5, 0.0876], ["Ge", 0.2484, 0.7485, 0.0876], ["Ge", 0.5056, 0.0001, 0.0886], ["Ge", 0.7477, 0.2526, 0.089], ["Ge", 0.5053, 0.493, 0.088], ["Ge", 0.7519, 0.7472, 0.0891], ["Ge", 0.1277, 0.3792, 0.043], ["Sn", 0.3841, 0.1266, 0.0384], ["Ge", 0.1315, 0.8777, 0.0448], ["Sn", 0.3738, 0.6168, 0.0403], ["Ge", 0.6013, 0.3442, 0.0457], ["Sn", 0.8816, 0.1272, 0.0426], ["Ge", 0.6314, 0.8752, 0.0491], ["Sn", 0.8765, 0.624, 0.0392], ["Ge", 0.9894, 0.2809, 0.997], ["Ge", 0.2823, 0.9574, 0.9957], ["Ge", 0.9858, 0.7919, 0.9989], ["Ge", 0.2654, 0.4676, 0.9928], ["Ge", 0.4442, 0.2496, 0.9753], ["Ge", 0.7627, 0.9749, 0.0024], ["Ge", 0.5037, 0.7692, 0.004], ["Ge", 0.7474, 0.4561, 0.007], ["O", 0.1336, 0.3755, 0.7961], ["Ga", 0.0131, 0.6367, 0.7203], ["Ga", 0.0539, 0.4622, 0.6338], ["O", 0.2163, 0.0676, 0.542], ["O", 0.4513, 0.8588, 0.8698], ["Ga", 0.7942, 0.5463, 0.6723], ["Ga", 0.073, 0.223, 0.6195], ["Ga", 0.0567, 0.5149, 0.8144], ["O", 0.2045, 0.4849, 0.9455], ["O", 0.3895, 0.1039, 0.8695], ["O", 0.5883, 0.6097, 0.8895], ["Ga", 0.2737, 0.1279, 0.7588], ["O", 0.8712, 0.8826, 0.9802], ["Ga", 0.4279, 0.8349, 0.5048], ["Hf", 0.5516, 0.9248, 0.6569], ["O", 0.8277, 0.2206, 0.9134], ["Ga", 0.8582, 0.9729, 0.738], ["O", 0.6318, 0.4911, 0.8121], ["Ga", 0.733, 0.7485, 0.7215], ["O", 0.4189, 0.5787, 0.6729], ["O", 0.4359, 0.1069, 0.7504], ["Ga", 0.4457, 0.1978, 0.706], ["Ga", 0.823, 0.8462, 0.8875], ["O", 0.5454, 0.5282, 0.4867], ["Ga", 0.1974, 0.3814, 0.7446], ["O", 0.8137, 0.2049, 0.6729], ["O", 0.0557, 0.1084, 0.666], ["O", 0.9744, 0.7839, 0.8777], ["Ga", 0.4838, 0.2216, 0.8933], ["O", 0.2843, 0.2605, 0.7259], ["Ga", 0.111, 0.1107, 0.5027], ["Ga", 0.5281, 0.2783, 0.5923], ["Ga", 0.3345, 0.4618, 0.5938], ["Ga", 0.6956, 0.7433, 0.5293], ["O", 0.059, 0.0438, 0.9064], ["Ga", 0.712, 0.1031, 0.9186], ["O", 0.2989, 0.8086, 0.476], ["O", 0.06, 0.3621, 0.5867], ["O", 0.886, 0.4661, 0.6348], ["Ga", 0.5637, 0.4661, 0.8655], ["O", 0.5121, 0.9506, 0.4843], ["O", 0.9678, 0.0061, 0.5268], ["Ga", 0.5058, 0.4518, 0.6653], ["O", 0.8562, 0.6558, 0.7092], ["O", 0.2627, 0.9775, 0.7398], ["O", 0.8711, 0.9235, 0.6842], ["O", 0.676, 0.0281, 0.964], ["O", 0.9697, 0.1817, 0.8355], ["O", 0.6464, 0.2457, 0.6271], ["O", 0.2214, 0.7476, 0.8807], ["O", 0.0574, 0.3263, 0.6653], ["Ga", 0.8882, 0.1855, 0.7878], ["O", 0.443, 0.5857, 0.5798], ["Ga", 0.007, 0.961, 0.6584], ["Ga", 0.2673, 0.8425, 0.657], ["Ga", 0.964, 0.2183, 0.6907], ["O", 0.9994, 0.6124, 0.5827], ["Ga", 0.6748, 0.635, 0.9346], ["Ga", 0.1017, 0.398, 0.9156], ["O", 0.695, 0.8528, 0.8563], ["O", 0.1229, 0.5041, 0.8701], ["Ga", 0.5494, 0.5298, 0.5408], ["O", 0.2262, 0.2087, 0.6062], ["Hf", 0.2359, 0.1091, 0.9019], ["O", 0.9458, 0.4749, 0.9154], ["Ga", 0.1219, 0.2449, 0.8287], ["O", 0.543, 0.3209, 0.7], ["O", 0.0384, 0.4686, 0.4946], ["Ga", 0.8134, 0.3825, 0.9249], ["O", 0.9766, 0.2583, 0.7439], ["O", 0.2206, 0.4868, 0.6304], ["Hf", 0.8404, 0.5554, 0.5856], ["Ga", 0.0034, 0.3759, 0.5353], ["O", 0.367, 0.8501, 0.5568], ["O", 0.4005, 0.6069, 0.8486], ["O", 0.4225, 0.8209, 0.6408], ["Ga", 0.7291, 0.3171, 0.5317], ["O", 0.4364, 0.3704, 0.6251], ["O", 0.8542, 0.3584, 0.9832], ["O", 0.607, 0.112, 0.8775], ["O", 0.7626, 0.314, 0.4793], ["O", 0.4437, 0.0868, 0.6636], ["O", 0.3876, 0.3679, 0.459], ["O", 0.6954, 0.5964, 0.5535], ["O", 0.1103, 0.0384, 0.4559], ["Ga", 0.4636, 0.6973, 0.7083], ["Ga", 0.4215, 0.9393, 0.7595], ["O", 0.4222, 0.6101, 0.757], ["Ga", 0.5167, 0.7174, 0.8577], ["Hf", 0.1096, 0.8679, 0.9072], ["O", 0.1242, 0.8772, 0.6805], ["O", 0.5372, 0.7437, 0.5317], ["Ga", 0.6643, 0.8644, 0.8035], ["O", 0.0988, 0.7453, 0.7481], ["Ga", 0.5099, 0.0048, 0.8543], ["Hf", 0.2634, 0.6774, 0.7636], ["O", 0.2956, 0.735, 0.7034], ["O", 0.2209, 0.7166, 0.6265], ["O", 0.4288, 0.1585, 0.5777], ["Ga", 0.7707, 0.147, 0.6193], ["O", 0.0551, 0.2751, 0.9501], ["O", 0.6296, 0.1275, 0.4554], ["Ga", 0.2323, 0.9257, 0.5655], ["O", 0.7516, 0.1742, 0.5576], ["O", 0.5642, 0.246, 0.9422], ["Hf", 0.7776, 0.8382, 0.6264], ["O", 0.7356, 0.7365, 0.4785], ["O", 0.8299, 0.004, 0.8956], ["O", 0.8085, 0.6986, 0.9138], ["O", 0.3264, 0.8234, 0.7927], ["O", 0.8123, 0.8116, 0.5616], ["Ga", 0.6995, 0.3204, 0.6757], ["O", 0.9083, 0.5553, 0.8364], ["O", 0.1566, 0.2622, 0.8818], ["O", 0.676, 0.8225, 0.6778], ["O", 0.538, 0.9643, 0.8008], ["O", 0.9652, 0.8609, 0.6148], ["Ga", 0.4695, 0.7525, 0.5865], ["O", 0.2523, 0.9693, 0.6196], ["O", 0.7098, 0.4908, 0.9552], ["O", 0.5809, 0.7271, 0.8067], ["O", 0.6058, 0.8264, 0.6058], ["O", 0.8342, 0.3434, 0.7955], ["O", 0.3957, 0.8604, 0.9828], ["O", 0.4603, 0.3557, 0.8677], ["Ga", 0.9007, 0.1331, 0.5482], ["Ga", 0.2918, 0.224, 0.5498], ["Ga", 0.5675, 0.5949, 0.7777], ["O", 0.0691, 0.7756, 0.9554], ["O", 0.001, 0.2226, 0.5191], ["O", 0.3267, 0.3768, 0.5495], ["O", 0.7017, 0.0054, 0.6305], ["Ga", 0.9368, 0.1236, 0.8879], ["Ga", 0.7831, 0.4527, 0.8303], ["O", 0.0069, 0.9921, 0.7533], ["Ga", 0.8964, 0.4005, 0.7487], ["O", 0.9053, 0.8821, 0.4532], ["O", 0.4919, 0.862, 0.7171], ["Ga", 0.1213, 0.9028, 0.7355], ["O", 0.2094, 0.1396, 0.8056], ["O", 0.9329, 0.1388, 0.6028], ["O", 0.5912, 0.3716, 0.5527], ["O", 0.722, 0.4153, 0.8787], ["O", 0.7879, 0.0898, 0.7653], ["O", 0.1367, 0.6418, 0.4553], ["Ga", 0.9319, 0.6187, 0.8889], ["O", 0.7677, 0.8495, 0.7617], ["O", 0.2285, 0.9771, 0.9461], ["O", 0.2287, 0.228, 0.4931], ["O", 0.8495, 0.4104, 0.5505], ["O", 0.1093, 0.8228, 0.5578], ["Ga", 0.0816, 0.7287, 0.6036], ["O", 0.5995, 0.7347, 0.9654], ["O", 0.6184, 0.6397, 0.7266], ["O", 0.4007, 0.3936, 0.9862], ["O", 0.789, 0.6668, 0.6313], ["Ga", 0.2501, 0.5981, 0.8626], ["Ga", 0.3041, 0.849, 0.8471], ["Ga", 0.3374, 0.1052, 0.6214], ["O", 0.1808, 0.6147, 0.8098], ["O", 0.3438, 0.2033, 0.9369], ["Ga", 0.2428, 0.5963, 0.6708], ["O", 0.2199, 0.5254, 0.7269], ["O", 0.0692, 0.5963, 0.6709], ["O", 0.7912, 0.4201, 0.7103], ["Ga", 0.9577, 0.8748, 0.5539], ["O", 0.9922, 0.5215, 0.7596], ["O", 0.6587, 0.4713, 0.6538], ["O", 0.2134, 0.9621, 0.8661]]}, "structure_after_r2scan": {"lattice_angstrom": [[11.592, 0.0, 0.0], [0.0, 11.592, 0.0], [0.0, 0.0, 33.513]], "sites_fractional": [["Ge", 0.99, 0.974, 0.4258], ["Ge", 0.2681, 0.275, 0.4418], ["Ge", 0.0389, 0.5218, 0.4428], ["Ge", 0.2258, 0.7443, 0.4322], ["Ge", 0.5322, 0.012, 0.4357], ["Ge", 0.7112, 0.2382, 0.435], ["Ge", 0.4792, 0.4746, 0.44], ["Ge", 0.7821, 0.7868, 0.4336], ["Ge", 0.1354, 0.3833, 0.3954], ["Sn", 0.3659, 0.1158, 0.3966], ["Ge", 0.1182, 0.8638, 0.3843], ["Sn", 0.3812, 0.6287, 0.3937], ["Ge", 0.6105, 0.3728, 0.3912], ["Sn", 0.8733, 0.1372, 0.3928], ["Ge", 0.6389, 0.8848, 0.3897], ["Sn", 0.8755, 0.6135, 0.3965], ["Ge", 0.0099, 0.2617, 0.3485], ["Ge", 0.2435, 0.9936, 0.346], ["Ge", 0.9946, 0.7402, 0.3448], ["Ge", 0.2518, 0.5003, 0.3471], ["Ge", 0.4937, 0.2468, 0.3474], ["Ge", 0.7529, 0.0052, 0.3449], ["Ge", 0.5105, 0.758, 0.3476], ["Ge", 0.7419, 0.4925, 0.3482], ["Ge", 0.125, 0.125, 0.3041], ["Ge", 0.375, 0.375, 0.3041], ["Ge", 0.125, 0.625, 0.3041], ["Ge", 0.375, 0.875, 0.3041], ["Ge", 0.625, 0.125, 0.3041], ["Ge", 0.875, 0.375, 0.3041], ["Ge", 0.625, 0.625, 0.3041], ["Ge", 0.875, 0.875, 0.3041], ["Ge", 0.0041, 0.9959, 0.2623], ["Ge", 0.2459, 0.2541, 0.2623], ["Ge", 0.0041, 0.4959, 0.2623], ["Ge", 0.2459, 0.7541, 0.2623], ["Ge", 0.5041, 0.9959, 0.2623], ["Ge", 0.7459, 0.2541, 0.2623], ["Ge", 0.5041, 0.4959, 0.2623], ["Ge", 0.7459, 0.7541, 0.2623], ["Ge", 0.125, 0.375, 0.2176], ["Sn", 0.375, 0.125, 0.2176], ["Ge", 0.125, 0.875, 0.2176], ["Sn", 0.375, 0.625, 0.2176], ["Ge", 0.625, 0.375, 0.2176], ["Sn", 0.875, 0.125, 0.2176], ["Ge", 0.625, 0.875, 0.2176], ["Sn", 0.875, 0.625, 0.2176], ["Ge", 0.0041, 0.2541, 0.1729], ["Ge", 0.2459, 0.9959, 0.1729], ["Ge", 0.0041, 0.7541, 0.1729], ["Ge", 0.2459, 0.4959, 0.1729], ["Ge", 0.5041, 0.2541, 0.1729], ["Ge", 0.7459, 0.9959, 0.1729], ["Ge", 0.5041, 0.7541, 0.1729], ["Ge", 0.7459, 0.4959, 0.1729], ["Ge", 0.125, 0.125, 0.1311], ["Ge", 0.375, 0.375, 0.1311], ["Ge", 0.125, 0.625, 0.1311], ["Ge", 0.375, 0.875, 0.1311], ["Ge", 0.625, 0.125, 0.1311], ["Ge", 0.875, 0.375, 0.1311], ["Ge", 0.625, 0.625, 0.1311], ["Ge", 0.875, 0.875, 0.1311], ["Ge", 0.0065, 0.9999, 0.0885], ["Ge", 0.2452, 0.2516, 0.0865], ["Ge", 0.004, 0.5006, 0.0877], ["Ge", 0.2463, 0.7478, 0.0875], ["Ge", 0.5028, 0.0015, 0.0889], ["Ge", 0.7461, 0.2545, 0.0888], ["Ge", 0.5042, 0.4924, 0.0878], ["Ge", 0.7482, 0.7489, 0.0899], ["Ge", 0.1244, 0.3789, 0.0426], ["Sn", 0.3739, 0.1213, 0.0379], ["Ge", 0.1222, 0.8725, 0.0447], ["Sn", 0.3698, 0.6139, 0.0395], ["Ge", 0.5962, 0.3419, 0.0451], ["Sn", 0.8759, 0.1252, 0.0418], ["Ge", 0.6242, 0.873, 0.0497], ["Sn", 0.8696, 0.6227, 0.0398], ["Ge", 0.9793, 0.2847, 0.9981], ["Ge", 0.2676, 0.9543, 0.9961], ["Ge", 0.9741, 0.7889, 0.9998], ["Ge", 0.262, 0.4641, 0.9915], ["Ge", 0.4401, 0.2426, 0.9756], ["Ge", 0.7532, 0.9728, 0.0039], ["Ge", 0.4927, 0.7723, 0.0044], ["Ge", 0.7375, 0.4595, 0.0089], ["O", 0.1043, 0.3739, 0.7954], ["Ga", 0.9858, 0.6398, 0.7206], ["Ga", 0.0281, 0.4675, 0.6334], ["O", 0.1896, 0.0776, 0.5411], ["O", 0.4308, 0.8484, 0.8702], ["Ga", 0.7671, 0.5511, 0.671], ["Ga", 0.045, 0.2305, 0.6175], ["Ga", 0.031, 0.5136, 0.8143], ["O", 0.1949, 0.4854, 0.9448], ["O", 0.3748, 0.0884, 0.8686], ["O", 0.5534, 0.598, 0.8918], ["Ga", 0.2522, 0.1294, 0.7597], ["O", 0.8595, 0.8792, 0.9808], ["Ga", 0.408, 0.8429, 0.5023], ["Hf", 0.5237, 0.9299, 0.6557], ["O", 0.8096, 0.2264, 0.9152], ["Ga", 0.8358, 0.9757, 0.739], ["O", 0.6102, 0.4886, 0.8124], ["Ga", 0.7083, 0.7544, 0.7195], ["O", 0.3936, 0.5836, 0.6725], ["O", 0.4131, 0.1084, 0.7494], ["Ga", 0.4164, 0.2016, 0.7053], ["Ga", 0.796, 0.855, 0.8886], ["O", 0.5324, 0.5321, 0.4847], ["Ga", 0.1715, 0.3817, 0.7447], ["O", 0.7859, 0.2107, 0.6711], ["O", 0.0262, 0.1131, 0.6641], ["O", 0.9479, 0.7886, 0.8795], ["Ga", 0.465, 0.21, 0.893], ["O", 0.2577, 0.2604, 0.7255], ["Ga", 0.0911, 0.1226, 0.4999], ["Ga", 0.5022, 0.2871, 0.5905], ["Ga", 0.308, 0.4718, 0.5923], ["Ga", 0.6715, 0.7495, 0.5266], ["O", 0.0415, 0.045, 0.9063], ["Ga", 0.687, 0.1164, 0.9237], ["O", 0.2792, 0.8168, 0.4744], ["O", 0.0328, 0.3726, 0.5855], ["O", 0.8607, 0.4747, 0.6334], ["Ga", 0.5502, 0.4538, 0.867], ["O", 0.5071, 0.9455, 0.4819], ["O", 0.9364, 0.0161, 0.5246], ["Ga", 0.4788, 0.4564, 0.6645], ["O", 0.8305, 0.6598, 0.7076], ["O", 0.239, 0.9788, 0.7413], ["O", 0.8469, 0.9258, 0.6852], ["O", 0.6611, 0.0273, 0.9671], ["O", 0.9493, 0.1851, 0.8369], ["O", 0.6179, 0.2513, 0.6259], ["O", 0.1974, 0.7462, 0.8804], ["O", 0.0289, 0.3308, 0.6638], ["Ga", 0.8688, 0.1898, 0.7888], ["O", 0.4153, 0.5942, 0.5775], ["Ga", 0.9803, 0.9649, 0.6583], ["Ga", 0.2414, 0.8482, 0.6554], ["Ga", 0.9359, 0.2224, 0.6892], ["O", 0.97, 0.6262, 0.5801], ["Ga", 0.6486, 0.6318, 0.9347], ["Ga", 0.0879, 0.4005, 0.9162], ["O", 0.6713, 0.8778, 0.8553], ["O", 0.1054, 0.4935, 0.8686], ["Ga", 0.5239, 0.5396, 0.5384], ["O", 0.1984, 0.2163, 0.6051], ["Hf", 0.2227, 0.1038, 0.9012], ["O", 0.9291, 0.4845, 0.9161], ["Ga", 0.1023, 0.2467, 0.8306], ["O", 0.5144, 0.3244, 0.6986], ["O", 0.0176, 0.4768, 0.4922], ["Ga", 0.8007, 0.3874, 0.9268], ["O", 0.9501, 0.2611, 0.7424], ["O", 0.1948, 0.4943, 0.6296], ["Hf", 0.8142, 0.563, 0.5839], ["Ga", 0.9806, 0.387, 0.5331], ["O", 0.3438, 0.8602, 0.5543], ["O", 0.3694, 0.6054, 0.844], ["O", 0.3955, 0.8247, 0.6393], ["Ga", 0.7034, 0.3266, 0.5295], ["O", 0.4107, 0.3801, 0.6231], ["O", 0.8447, 0.3639, 0.9845], ["O", 0.5905, 0.1064, 0.8793], ["O", 0.7501, 0.3119, 0.4789], ["O", 0.4148, 0.0914, 0.6624], ["O", 0.3817, 0.3666, 0.4572], ["O", 0.6691, 0.6051, 0.5532], ["O", 0.0962, 0.0337, 0.4572], ["Ga", 0.4374, 0.7004, 0.7084], ["Ga", 0.3977, 0.9403, 0.7595], ["O", 0.3995, 0.615, 0.7572], ["Ga", 0.4867, 0.704, 0.8581], ["Hf", 0.0885, 0.8686, 0.9081], ["O", 0.1021, 0.8867, 0.6802], ["O", 0.5128, 0.7474, 0.5299], ["Ga", 0.6407, 0.8608, 0.8029], ["O", 0.0745, 0.7476, 0.7475], ["Ga", 0.5039, 0.9905, 0.8566], ["Hf", 0.2379, 0.6776, 0.7641], ["O", 0.2684, 0.7367, 0.703], ["O", 0.1894, 0.7238, 0.6258], ["O", 0.4015, 0.1681, 0.5764], ["Ga", 0.7431, 0.154, 0.6171], ["O", 0.037, 0.2798, 0.9495], ["O", 0.6207, 0.1269, 0.4535], ["Ga", 0.2081, 0.9348, 0.563], ["O", 0.7259, 0.1847, 0.5565], ["O", 0.5601, 0.2391, 0.941], ["Hf", 0.7503, 0.8443, 0.6245], ["O", 0.7252, 0.733, 0.4779], ["O", 0.8086, 0.009, 0.9005], ["O", 0.7726, 0.7007, 0.909], ["O", 0.303, 0.822, 0.7926], ["O", 0.7848, 0.8204, 0.5603], ["Ga", 0.6714, 0.3248, 0.6747], ["O", 0.8868, 0.5581, 0.837], ["O", 0.1457, 0.2598, 0.8827], ["O", 0.6485, 0.8279, 0.6763], ["O", 0.5126, 0.9578, 0.8004], ["O", 0.9372, 0.8704, 0.6137], ["Ga", 0.4437, 0.7605, 0.5841], ["O", 0.228, 0.9749, 0.6174], ["O", 0.6961, 0.493, 0.9564], ["O", 0.5693, 0.7188, 0.8102], ["O", 0.5775, 0.836, 0.6043], ["O", 0.8135, 0.3464, 0.7956], ["O", 0.3835, 0.8613, 0.9828], ["O", 0.4469, 0.3442, 0.8668], ["Ga", 0.8751, 0.1454, 0.5455], ["Ga", 0.2662, 0.2327, 0.548], ["Ga", 0.5445, 0.5942, 0.7779], ["O", 0.0532, 0.7716, 0.9552], ["O", 0.9822, 0.2322, 0.5182], ["O", 0.298, 0.3859, 0.5483], ["O", 0.6769, 0.0115, 0.63], ["Ga", 0.9157, 0.1249, 0.8905], ["Ga", 0.7625, 0.4558, 0.8303], ["O", 0.985, 0.994, 0.7536], ["Ga", 0.8697, 0.4026, 0.7477], ["O", 0.8938, 0.8798, 0.4525], ["O", 0.4639, 0.8649, 0.7157], ["Ga", 0.0987, 0.9045, 0.7355], ["O", 0.1917, 0.1438, 0.8069], ["O", 0.9063, 0.15, 0.6003], ["O", 0.5668, 0.3809, 0.5515], ["O", 0.7081, 0.4176, 0.8794], ["O", 0.7687, 0.0942, 0.7659], ["O", 0.1281, 0.6428, 0.4531], ["Ga", 0.9043, 0.6258, 0.8895], ["O", 0.742, 0.8525, 0.7605], ["O", 0.211, 0.9744, 0.9461], ["O", 0.2122, 0.2351, 0.4908], ["O", 0.8252, 0.4196, 0.5485], ["O", 0.0818, 0.8359, 0.556], ["Ga", 0.0545, 0.7404, 0.6007], ["O", 0.5825, 0.7407, 0.9637], ["O", 0.5939, 0.6462, 0.727], ["O", 0.3941, 0.3882, 0.9811], ["O", 0.7599, 0.6729, 0.6302], ["Ga", 0.2231, 0.5972, 0.8621], ["Ga", 0.2837, 0.8475, 0.8473], ["Ga", 0.3097, 0.1129, 0.6198], ["O", 0.1505, 0.6169, 0.8095], ["O", 0.3411, 0.1928, 0.9355], ["Ga", 0.2155, 0.6013, 0.6708], ["O", 0.1972, 0.5253, 0.7274], ["O", 0.0446, 0.5965, 0.672], ["O", 0.7648, 0.4239, 0.7093], ["Ga", 0.929, 0.8853, 0.5514], ["O", 0.965, 0.5237, 0.7592], ["O", 0.6319, 0.4759, 0.6531], ["O", 0.1914, 0.9596, 0.8655]]}, "definitions": "The barrier for holes is the channel's valence edge less the insulator's, and that for electrons is the insulator's conduction edge less the channel's. By our own rule, the glass's valence edge passes over one filled level for every 20 anions, which in oxides usually puts it 0.2 to 0.7 eV under the highest, and with nitrogen can put it further. Its conduction edge passes over up to as many empty levels that are spread over fewer than ten atoms.", "notes_on_the_results": {"caveats": ["The channel has next to no gap in this calculation, and any that the real one has would lower the barrier for electrons."]}, "run_times": ["r²SCAN and HSE06 on the channel's crystal in our DFT code (8 atoms): 55 s on 16 vCPUs (Intel Xeon).", "melt, quench and vibrations of the glass with PET-MAD, 6 runs (120 atoms): 2,593 to 2,874 s each on 4 vCPUs (AMD EPYC).", "r²SCAN relaxation of the glass in our DFT code, 6 runs (120 atoms): 208 to 909 s each on 16 vCPUs (AMD EPYC, Intel Xeon).", "levels of the glass in our DFT code, once with HSE06 and twice with dielectric-dependent PBE0, 6 runs (120 atoms): 415 to 1,217 s each on 16 vCPUs (AMD EPYC, Intel Xeon).", "melt and quench of the insulator on the channel with PET-MAD, 10 runs (257 atoms): 720 to 2,070 s each on 16 vCPUs (AMD EPYC, Intel Xeon).", "r²SCAN relaxation of the stack in our DFT code, 10 runs (257 atoms): 458 to 1,048 s each on 16 vCPUs (AMD EPYC, Intel Xeon)."]}